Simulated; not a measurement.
{"formula": "Sr2BN2F", "space_group": "Pnma", "property": "vacancy", "of": {"defect": "Sr vacancy", "site": ["Sr", "4c", 0.1767, 0.25, 0.5201], "charge": 0}, "method": {"name": "r²SCAN supercell, relaxed in a fixed cell", "program": "dft", "known_error": "In 25 pure metals the vacancy's energy was 0.3 eV from the measured one on average and up to 1.1 eV off, and five vacancies other than O's in compounds with a gap were 0.2 to 1.1 eV too low; no alloy or metallic compound was checked, and of magnetic compounds only two oxides, whose O vacancies were 0.3 and 0.9 eV too high."}, "notes": ["It is in a supercell of 72 atoms that repeats every 10.6 Å.", "In the compound the chemical potential of Sr is at most its element's, and wherever it is lower, the vacancy costs less by as much.", "Only the neutral defect was calculated, though in a crystal with a gap a charged one may cost less.", "An element's sites are numbered in the order in which the structure lists them.", "The remaining notes are on the crystal's structure and ground state.", "The gap in r²SCAN is typically 20 to 30% too narrow, by our tests."], "caution": "Some of these results are doubtful; see the notes after them.", "values": {"formation_energy_with_its_atom_put_in_its_element_eV": 6.65, "the_same_with_no_atom_moved_eV": 8.04, "element_as": "fcc Sr (space group Fm-3m, ferromagnetic in r²SCAN, unlike the real metal; the moments lower that metal by about 8 meV per Sr atom)", "change_of_net_moment_muB": null}, "structure": {"cell": {"a": 9.865, "b": 3.908, "c": 10.197}, "sites": [["Sr", "4c", 0.0262, 0.25, 0.1616], ["Sr", "4c", 0.1767, 0.25, 0.5201], ["B", "4c", 0.2289, 0.25, 0.8276], ["N", "4c", 0.1472, 0.25, 0.9337], ["N", "4c", 0.3173, 0.25, 0.7293], ["F", "4c", 0.4538, 0.25, 0.1005]], "relaxed_in": "r²SCAN", "starting_structure": "a measured one from the Crystallography Open Database"}, "ground_state": {"method": "r²SCAN", "program": "dft", "energy_above_hull_meV_per_atom": 0, "magnetic_order": "none"}, "notes_on_the_results": {"notes": ["Of the sites that DFT relaxed, the cheapest is Sr2.", "Relaxing moves the nearest atoms: 3 F by 0.31 Å outwards on average; 3 N by 0.17 to 0.62 Å outwards; 2 B by 0.04 Å outwards on average. The distances that shorten by 0.4 Å or more, to under 3.6 Å, are 2 N–Sr from 3.55 to 3.09 Å and 1 F–N from 4.02 to 3.43 Å.", "It has no moment. A state with 1.7 μB lies 0.11 eV lower in this cell. It was set aside, since it lies higher once each has its estimated correction for band filling. That estimate is rough for such a vacancy, so its moment is unsure. The crystal's gap in r²SCAN is 3.06 eV, and the vacancy leaves 2.0 holes in the valence band or near it. Electrons or holes crowd the band of so small a cell, and an estimate of that, 0.46 eV, has been taken off the energy. Even so, the vacancy's energy can lie 0.5 eV from a lone one's.", "Many real oxides, nitrides and halides trap a hole on one or two anions beside a cation's vacancy, and a functional without exact exchange tends to spread it. So such a vacancy's empty levels may lie much deeper in the gap, and nothing here shows that it is a shallow acceptor.", "A learned potential (PET-OMat) gave DFT its first guesses, and found no other low minimum by pushing the atoms around this vacancy. From the undistorted crystal, DFT reached the same energy. Eight further starting structures for DFT had a new bond between two of the vacancy's anions. Those gave no clearly lower form. Also relaxed: Sr1 from its first guess, 0.51 eV higher (its largest move is N's 0.53 Å and its shortest new contact is N–Sr at 3.05 Å); Sr2 from a starting structure with bonded anions, 1.16 eV higher (its largest move is N's 1.16 Å and its shortest new contact is N–N at 1.45 Å); Sr1 from a starting structure with bonded anions, 1.73 eV higher (its largest move is B's 1.40 Å, its shortest new contact is N–N at 1.44 Å and its highest filled level lies about 0.3 eV above the valence band); Sr1 from a starting structure with bonded anions, 1.76 eV higher; Sr1 from a starting structure with bonded anions, 1.84 eV higher; Sr2 from a starting structure with bonded anions, 2.93 eV higher; Sr1 from a starting structure with bonded anions, 3.28 eV higher."]}, "run_times": {"this_property": ["The learned potential PET-OMat, relaxations of a supercell with a vacancy (71 atoms, 2 defect positions): 2.1 min on 16 vCPUs (Intel Xeon).", "r²SCAN relaxation in a fixed cell, 18 runs (6 k-points): from 23 s (72 atoms, 5 steps) to 75 s (71 atoms, spin-polarised, 5 steps) on 16 vCPUs (AMD EPYC), summing to 14 min.", "r²SCAN single point, 27 runs (71 atoms): from 20 s (6 k-points) to 44 s (6 k-points, spin-polarised) on 16 vCPUs (AMD EPYC), summing to 14 min.", "r²SCAN single point, 2 runs (24 atoms): 13 s (18 k-points) and 29 s (54 k-points) on 4 vCPUs (AMD EPYC).", "Together these used 8.1 vCPU-hours.", "Its runs, timed or not, include those on the perfect crystal, but not any shared ones behind its element's energy."]}}